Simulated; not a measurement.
{"formula": "Dy(IO3)3", "space_group": "P2_1/c", "property": "point defect", "of": {"defect": "interstitial Dy"}, "method": {"name": "r²SCAN supercell at one k-point, searched from several starting structures in PBEsol, corrected for its size, and set against HSE06's band edges, with the 4f electrons of Dy held in the core, as many as Dy³⁺ has", "program": "VASP 6.6.1, with our DFT code for the band edges and the permittivity, and pydefect 0.10.1 for the correction", "known_error": "This sort of defect wasn't checked systematically, but donors' levels deeper than 0.1 eV were 0.4 eV from measured ones on average, and anion vacancies' 0.6 eV; any level at which the 4f shell of Dy gains or loses an electron is missing, and so is any charge that needs one; formation energies were 0.5 eV off for Schottky and Frenkel pairs, nearly all in halides, and a like calculation of neutral oxygen vacancies was 0.8 eV off."}, "notes": ["Charges from +3 to −3 were calculated, in a supercell of 104 atoms whose images lie 11.1 Å apart. There, at one mean-value k-point, away from Γ, VASP relaxed 13 defect structures with PBEsol, and then, with r²SCAN, the best at each charge that the defect held. A relaxation stops, often at its first step in the second functional, once it is predicted to gain under 4 meV more in the first or 8 meV in the second, and that gain is counted. One that runs out of steps may have up to 50 meV left. The size correction (after Kumagai and Oba) uses a static permittivity of 8.3 to 9.8 by axis.", "Each charge's spin was chosen at a k-point that splits degenerate levels, and in PBEsol unless another came close there, so a higher one may be the true one. Only its likeliest places were calculated, so a lower one may have been missed. Only the nearest neighbours are listed, so longer bonds may be left out.", "The remaining notes are on the crystal's structure and ground state.", "Dy is calculated as trivalent, with its 4f electrons held in the core, so their moment and levels are left out. Its PAW file is pslibrary's, regenerated with an added f projector that was set by agreement with VASP.", "The gap in r²SCAN is usually too narrow, but the 4f levels that are left out, above all Pr's and Tb's, can really lie inside a wide gap, and make the real one narrower still.", "The ground state's values with spin–orbit coupling are our DFT code's without it, plus the changes that VASP finds in r²SCAN, since our DFT code can't add it with our PAW files that hold 4f electrons in the core."], "caution": "Some of these results are doubtful; see the notes after them.", "values": {"stable_charges": null, "transition_levels": null, "formation_energy_with_fermi_level_at_valence_band_top_eV": null, "formation_energy_with_fermi_level_in_mid_gap_eV": null}, "structure": {"cell": {"a": 7.072, "b": 8.544, "c": 13.354, "beta": 99.3}, "sites": [["Dy", "4e", 0.17, 0.2426, 0.1452], ["I", "4e", 0.1641, 0.704, 0.1107], ["I", "4e", 0.2683, 0.025, 0.8894], ["I", "4e", 0.3298, 0.5448, 0.8558], ["O", "4e", 0.0206, 0.5268, 0.3893], ["O", "4e", 0.0313, 0.167, 0.4915], ["O", "4e", 0.1503, 0.6971, 0.8233], ["O", "4e", 0.1489, 0.5236, 0.1807], ["O", "4e", 0.2217, 0.2119, 0.8234], ["O", "4e", 0.3221, 0.0847, 0.0201], ["O", "4e", 0.3369, 0.0307, 0.2296], ["O", "4e", 0.3664, 0.6633, 0.0474], ["O", "4e", 0.4675, 0.1716, 0.6399]], "relaxed_in": "r²SCAN", "starting_structure": "a calculated one from the Materials Project"}, "ground_state": {"method": "r²SCAN", "program": "our DFT code", "energy_above_hull_meV_per_atom": 0, "magnetic_order_without_4f_moments": "none"}, "notes_on_the_results": {"notes": ["The band edges are HSE06's, by our DFT code, 4.9 eV apart. Aligned by the mean electrostatic potential, HSE06's valence-band top lies 0.59 eV below r²SCAN's, and its conduction-band bottom 0.37 eV above r²SCAN's, whose gap is 3.94 eV with the supercell's settings. These values leave out spin–orbit coupling, which narrows the ground state's gap by 0.05 eV. The 4f electrons of Dy are held in the core, so any band edge, level or trapping that they would bring is left out. Unless it is said below, a deep level stays put while those edges move, so its depth changes by that edge's shift.", "The defect's levels aren't settled, since at a charge of +2 a run didn't finish or didn't settle, and at a charge of +3, −2 and −3 the whole cell rearranged. Started from the same rearrangement, the perfect supercell gains nothing that matters in PBEsol, so the rearrangement is the defect's own, and reaches too far for this cell.", "The study goes on without counting those runs of the defect, so none of the numbers below is settled. That leaves no calculated state at a charge of +3, +2, −2 and −3, though one there may be stable. It may lie far lower, so any formation energy below may be far too high, and any charge beyond those that were calculated is a guess. As the Fermi level rises through the gap, the defect's charge goes from +1 to −1. (+1/−1) lies 2.99 eV above the valence-band top and 1.91 eV below the conduction-band bottom. It takes more than one electron at once (negative U), and there the charge 0 lies 0.25 eV higher.", "At a charge of +1, it has 5 O at 2.08 to 2.52 Å, and one I atom has moved 1.4 Å away from it. At a charge of −1, it has 6 O at 2.15 to 2.57 Å, and 2 O atoms have moved 1.1 Å off their sites.", "Formation energy, not settled: 4.73 eV with the Fermi level in mid-gap (2.28 eV at the valence-band top and 3.36 eV at the conduction-band bottom), with a chemical potential, counted from the element at 0 K, of −10.07 eV for Dy, in equilibrium with I₂ gas at 1000 K and 1 bar and solid DyO(IO₃) (structure by analogy). By these energies the crystal can't form from I₂ and O₂ at 1000 K and 1 bar (−1.06 eV for I and −1.10 eV for O), so the growth that needs the least of those gases is taken, whether or not it is the best. The competing phases have Dy only as trivalent, so a real phase with another valence could raise the defect's least cost.", "At a charge of −1 the defect can capture a hole from the valence-band top, which frees 2.74 eV. Its luminescence isn't settled, since its levels aren't, so these numbers are only for information. The atoms then move, by 20.6 amu^½ Å in mass-weighted distance, and give 0.96 eV to phonons, so the emission peaks at 1.79 eV. Of that relaxation, 0.23 eV is the correction for the cell's size, mostly for the ions' polarisation beyond it. The motion and its forces are only those within the cell. By the forces that set off that motion, the phonons' mean energy is 50 meV, and so the Huang–Rhys factor is 19. That makes the band 0.52 eV wide at half its height in the cold, and 0.60 eV at 300 K. The two states' parabolas cross 0.84 eV up, which is the classical barrier to capture without light. Any error in HSE06's gap passes into these energies. This capture is at the level (0/−1), 2.74 eV above the valence-band top and 2.16 eV below the conduction-band bottom. That isn't among the levels above, since the state at a charge of 0 misses being stable by 0.25 eV where it comes nearest. In that state, with one unpaired electron and 44% of the atoms' spin on one I, it has 5 O at 2.14 to 2.36 Å, and one I atom has moved 1.4 Å away from it.", "At a charge of +3, +2, −1, −2 and −3 at least one starting structure didn't settle, or rearranged the whole cell, and is left out.", "These further numbers aren't settled. States at a charge of +3, −2 and −3 aren't counted, since the whole cell rearranged. If they are counted, then by r²SCAN's own states, at +3, +1, 0, −1, −2 and −3, (+3/+1) lies 1.76 eV above the valence-band top, (−1/−3) lies 1.28 eV below the conduction-band bottom and the uncounted state at a charge of −2 misses being stable by 0.05 eV.", "Another form of this crystal is 5 meV per atom lower, so this one may be unstable to a distortion that this supercell can't hold."]}, "run_times": {"this_property": ["Our DFT code, r²SCAN single point (52 atoms, 18 k-points): 11 s on 16 vCPUs (AMD EPYC).", "Our DFT code, HSE06 single point with band energies (52 atoms, 12 k-points, bands at 3 k-points): 6.0 min on 32 vCPUs (AMD EPYC).", "Our DFT code, r²SCAN single point with band energies (52 atoms, 24 k-points, bands at 4 k-points): 29 s on 16 vCPUs (AMD EPYC).", "Our DFT code, r²SCAN DFPT Γ-point phonons, permittivity and Born charges with their ground state (52 atoms, 18 k-points, 32-point k-mesh for the field's response in a reduced basis): 1.8 h on 16 vCPUs (AMD EPYC).", "pydefect, finite-size charge corrections, 17 runs: 1 to 4 s each on 4 vCPUs, summing to 44 s.", "Its runs, timed or not, include those on the perfect crystal, and any on an element, but not those behind its hull of competing phases."]}}